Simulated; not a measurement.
{"formula": "C7H14N4O5S", "space_group": "P1", "property": "electric field gradients and quadrupole couplings", "method": {"name": "r²SCAN+rVV10", "program": "dft", "known_error": "In our tests on 74 crystals, 83 quadrupole couplings of various elements lay typically 10% from the measured ones, and within 25% four times in five, though small ones can be far off."}, "notes": ["The gradients are for atoms at rest. Vzz is the tensor's principal value of largest size. A coupling is the size of eQVzz/h, for the isotope's tabulated quadrupole moment Q (Stone, IAEA, INDC(NDS)-0833, 2021). A site's number counts its element's sites in the structure's order.", "Our tests had no ²H, and no ¹⁴N in a molecule. Where water or a CH₃, NH₃ or NH₄ group turns, a measured coupling is an average, and can be far smaller.", "The remaining notes are on the crystal's structure and ground state.", "In a crystal of molecules, the gap in r²SCAN+rVV10 was typically 35 to 45% narrower than by G₀W₀ in our tests."], "caution": "Some of these results are doubtful; see the notes after them.", "structure": {"cell": {"a": 4.76, "b": 5.269, "c": 10.508, "alpha": 101.94, "beta": 92.39, "gamma": 89.27}, "sites": [["C", "1a", 0, 0, 0], ["C", "1a", 0.0091, 0.9647, 0.2392], ["C", "1a", 0.1944, 0.1923, 0.2931], ["C", "1a", 0.493, 0.4402, 0.4336], ["C", "1a", 0.8118, 0.0533, 0.8874], ["C", "1a", 0.8287, 0.9901, 0.1186], ["C", "1a", 0.9757, 0.0722, 0.7691], ["H", "1a", 0.0937, 0.8937, 0.7351], ["H", "1a", 0.0848, 0.4397, 0.8372], ["H", "1a", 0.1439, 0.7929, 0.212], ["H", "1a", 0.154, 0.1563, 0.0264], ["H", "1a", 0.2434, 0.2035, 0.5943], ["H", "1a", 0.3208, 0.7633, 1.004], ["H", "1a", 0.4458, 0.9695, 0.517], ["H", "1a", 0.4898, 0.287, 0.8803], ["H", "1a", 0.5779, 0.6627, 0.2953], ["H", "1a", 0.6611, 0.8932, 0.8577], ["H", "1a", 0.6988, 0.1642, 0.1408], ["H", "1a", 0.7339, 0.6211, 0.0421], ["H", "1a", 0.827, 0.1022, 0.6912], ["H", "1a", 0.9407, 0.925, 0.416], ["O", "1a", 0.1375, 0.7578, 0.9569], ["O", "1a", 0.1753, 0.2788, 0.7946], ["O", "1a", 0.6396, 0.7752, 0.0909], ["O", "1a", 0.6669, 0.2908, 0.9327], ["O", "1a", 0.8241, 0.9254, 0.3363], ["N", "1a", 0.2698, 0.0792, 0.5067], ["N", "1a", 0.2798, 0.368, 0.2326], ["N", "1a", 0.3171, 0.2301, 0.4158], ["N", "1a", 0.4617, 0.5181, 0.3198], ["S", "1a", 0.6906, 0.5651, 0.5661]], "relaxed_in": "r²SCAN+rVV10", "starting_structure": "a measured one from the Crystallography Open Database"}, "values": {"sites": {"C1": {"Vzz_1e21_V_per_m2": 3.67, "asymmetry": 0.39}, "C2": {"Vzz_1e21_V_per_m2": 3.37, "asymmetry": 0.59}, "C3": {"Vzz_1e21_V_per_m2": -2.23, "asymmetry": 0.12}, "C4": {"Vzz_1e21_V_per_m2": -1.71, "asymmetry": 0.55}, "C5": {"Vzz_1e21_V_per_m2": 3.52, "asymmetry": 0.17}, "C6": {"Vzz_1e21_V_per_m2": 3.91, "asymmetry": 0.42}, "C7": {"Vzz_1e21_V_per_m2": 4.2, "asymmetry": 0.15}, "H1": {"Vzz_1e21_V_per_m2": 2.67, "asymmetry": 0.1, "isotope": "2H", "quadrupole_coupling_size_MHz": 0.185, "highest_NQR_line_MHz": 0.143}, "H2": {"Vzz_1e21_V_per_m2": 3.62, "asymmetry": 0.13, "isotope": "2H", "quadrupole_coupling_size_MHz": 0.25, "highest_NQR_line_MHz": 0.196}, "H3": {"Vzz_1e21_V_per_m2": 2.52, "asymmetry": 0.03, "isotope": "2H", "quadrupole_coupling_size_MHz": 0.174, "highest_NQR_line_MHz": 0.132}, "H4": {"Vzz_1e21_V_per_m2": 2.53, "asymmetry": 0.05, "isotope": "2H", "quadrupole_coupling_size_MHz": 0.175, "highest_NQR_line_MHz": 0.133}, "H5": {"Vzz_1e21_V_per_m2": 3.12, "asymmetry": 0.19, "isotope": "2H", "quadrupole_coupling_size_MHz": 0.215, "highest_NQR_line_MHz": 0.172}, "H6": {"Vzz_1e21_V_per_m2": 3.24, "asymmetry": 0.18, "isotope": "2H", "quadrupole_coupling_size_MHz": 0.224, "highest_NQR_line_MHz": 0.178}, "H7": {"Vzz_1e21_V_per_m2": 3.16, "asymmetry": 0.17, "isotope": "2H", "quadrupole_coupling_size_MHz": 0.219, "highest_NQR_line_MHz": 0.173}, "H8": {"Vzz_1e21_V_per_m2": 3.15, "asymmetry": 0.2, "isotope": "2H", "quadrupole_coupling_size_MHz": 0.218, "highest_NQR_line_MHz": 0.174}, "H9": {"Vzz_1e21_V_per_m2": 2.78, "asymmetry": 0.15, "isotope": "2H", "quadrupole_coupling_size_MHz": 0.192, "highest_NQR_line_MHz": 0.151}, "H10": {"Vzz_1e21_V_per_m2": 2.54, "asymmetry": 0.05, "isotope": "2H", "quadrupole_coupling_size_MHz": 0.175, "highest_NQR_line_MHz": 0.134}, "H11": {"Vzz_1e21_V_per_m2": 2.64, "asymmetry": 0.07, "isotope": "2H", "quadrupole_coupling_size_MHz": 0.183, "highest_NQR_line_MHz": 0.14}, "H12": {"Vzz_1e21_V_per_m2": 3.5, "asymmetry": 0.12, "isotope": "2H", "quadrupole_coupling_size_MHz": 0.242, "highest_NQR_line_MHz": 0.188}, "H13": {"Vzz_1e21_V_per_m2": 2.62, "asymmetry": 0.07, "isotope": "2H", "quadrupole_coupling_size_MHz": 0.181, "highest_NQR_line_MHz": 0.139}, "H14": {"Vzz_1e21_V_per_m2": 3.24, "asymmetry": 0.17, "isotope": "2H", "quadrupole_coupling_size_MHz": 0.224, "highest_NQR_line_MHz": 0.178}, "O1": {"Vzz_1e21_V_per_m2": -16.1, "asymmetry": 0.93, "isotope": "17O", "quadrupole_coupling_size_MHz": 9.97, "highest_NQR_line_MHz": 2.67}, "O2": {"Vzz_1e21_V_per_m2": -15.7, "asymmetry": 0.92, "isotope": "17O", "quadrupole_coupling_size_MHz": 9.7, "highest_NQR_line_MHz": 2.6}, "O3": {"Vzz_1e21_V_per_m2": -15.8, "asymmetry": 0.95, "isotope": "17O", "quadrupole_coupling_size_MHz": 9.76, "highest_NQR_line_MHz": 2.6}, "O4": {"Vzz_1e21_V_per_m2": -16.2, "asymmetry": 0.92, "isotope": "17O", "quadrupole_coupling_size_MHz": 10.1, "highest_NQR_line_MHz": 2.69}, "O5": {"Vzz_1e21_V_per_m2": -16.9, "asymmetry": 0.91, "isotope": "17O", "quadrupole_coupling_size_MHz": 10.4, "highest_NQR_line_MHz": 2.8}, "N1": {"Vzz_1e21_V_per_m2": -11.5, "asymmetry": 0.93, "Vzz_axis": "at 62° to the line to its nearest atom, an H", "isotope": "14N", "quadrupole_coupling_size_MHz": 5.68, "highest_NQR_line_MHz": 5.58}, "N2": {"Vzz_1e21_V_per_m2": -8.44, "asymmetry": 0.9, "Vzz_axis": "at 35° to its shortest bond (to C)", "isotope": "14N", "quadrupole_coupling_size_MHz": 4.17, "highest_NQR_line_MHz": 4.07}, "N3": {"Vzz_1e21_V_per_m2": -8.44, "asymmetry": 0.48, "Vzz_axis": "at 89° to its shortest bond (to C)", "isotope": "14N", "quadrupole_coupling_size_MHz": 4.17, "highest_NQR_line_MHz": 3.63}, "N4": {"Vzz_1e21_V_per_m2": -6.91, "asymmetry": 0.93, "Vzz_axis": "at 89° to the line to its nearest atom, an H", "isotope": "14N", "quadrupole_coupling_size_MHz": 3.41, "highest_NQR_line_MHz": 3.35}, "S": {"Vzz_1e21_V_per_m2": 21.8, "asymmetry": 0.51, "isotope": "33S", "quadrupole_coupling_size_MHz": 36.6, "highest_NQR_line_MHz": 19.1}}}, "ground_state": {"method": "r²SCAN+rVV10", "program": "dft", "energy_above_hull_meV_per_atom": 248, "magnetic_order": "none"}, "notes_on_the_results": {"notes": ["By Löwdin's projections, N1's p orbital along the axis of Vzz holds 1.74 electrons, and the two across it 1.17 each on average; N2's p orbital along the axis of Vzz holds 1.52 electrons, and the two across it 1.13 each on average; N3's p orbital along the axis of Vzz holds 1.51 electrons, and the two across it 1.14 each on average. These counts move charge from anions to cations, so they compare only between sites with like neighbours, and to about 0.03 electron. In our tests such counts followed large changes of a gradient, but not always those of about 10%.", "Where the asymmetry is near 1, Vzz's sign and axis say little."]}, "run_times": {"this_property": ["r²SCAN+rVV10 single point with electric field gradients (31 atoms, 144 k-points): 12 s on 16 vCPUs (AMD EPYC).", "r²SCAN+rVV10 single point (31 atoms, 144 k-points): 20 s on 16 vCPUs (AMD EPYC).", "Together these used 8.5 vCPU-minutes."]}}